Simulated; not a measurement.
{"formula": "C14H8AgN5", "space_group": "C2/c", "property": "band gap under pressure", "method": {"name": "r²SCAN+rVV10, from cells of slightly less and more volume with the shape and atoms relaxed, at 0 K", "program": "dft", "known_error": "In our tests of r²SCAN on nine mostly stiff crystals without moments, the gap's dE/d ln V was on average 1.0 eV from the measured one and its dE/dP 7 meV per GPa, though a soft crystal's error per GPa can be many times that."}, "notes": ["Its molecules, chains or layers are only weakly bound to one another, so the modulus, and any slope per GPa, is rough.", "The remaining notes are on the crystal's structure and ground state.", "The gap in r²SCAN+rVV10 is typically 20 to 30% too narrow, by our tests."], "structure": {"cell": {"a": 7.148, "b": 16.856, "c": 9.928, "beta": 97.48}, "sites": [["Ag", "4e", 0, 0.0736, 0.25], ["C", "4e", 0, 0.7605, 0.25], ["C", "4e", 0, 0.8436, 0.25], ["C", "8f", 0.0608, 0.4285, 0.3156], ["C", "8f", 0.0978, 0.359, 0.3914], ["C", "8f", 0.145, 0.4982, 0.3695], ["C", "8f", 0.1601, 0.2802, 0.8101], ["C", "8f", 0.2185, 0.3621, 0.512], ["C", "8f", 0.2382, 0.0037, 0.5081], ["N", "4e", 0, 0.9126, 0.25], ["N", "8f", 0.1999, 0.0707, 0.4376], ["N", "8f", 0.2045, 0.1863, 0.1419], ["H", "8f", 0.0326, 0.303, 0.3588], ["H", "8f", 0.1239, 0.4457, 0.8171], ["H", "8f", 0.1715, 0.0499, 0.9648], ["H", "8f", 0.2523, 0.3091, 0.5718]], "relaxed_in": "r²SCAN+rVV10", "starting_structure": "a measured one from the Crystallography Open Database"}, "values": {"gap_slope_with_pressure_meV_per_GPa": -114, "gap_slope_with_log_volume_eV": 1.72, "least_direct_gap_slope_with_log_volume_eV": 1.5, "hydrostatic_bulk_modulus_GPa": 15.1}, "ground_state": {"method": "r²SCAN+rVV10", "program": "dft", "energy_above_hull_meV_per_atom": 308, "band_gap_eV": 1.72, "magnetic_order": "none"}, "notes_on_the_results": {"notes": ["With 2% less and more volume (steps of 0.02 in ln V), and the shape and atoms relaxed, the pressure changes by +0.33 and −0.28 GPa, which is a bulk modulus of 15.1 GPa. Each 1% of volume changes a by 0.27%, b by 0.31% and c by 0.51%, and the angles too.", "The r²SCAN+rVV10 gap changes by −35 meV when squeezed and by +34 meV when stretched, so dE/d ln V is 1.72 eV and dE/dP is −113.9 meV per GPa.", "The least direct gap changes by −30 meV when squeezed and by +30 meV when stretched, so its dE/d ln V is 1.50 eV and its dE/dP is −99.7 meV per GPa.", "The remaining notes are on the crystal's structure and ground state.", "Its volume ends 7% smaller than in the measured structure from which it began. The calculation leaves out thermal and zero-point expansion."]}, "run_times": {"this_property": ["r²SCAN+rVV10 relaxation in a fixed cell, 9 runs (56 atoms, 80 k-points): from 13 s (1 step) to 97 s (7 steps) on 16 vCPUs, summing to 7.7 min.", "r²SCAN+rVV10 single point with band energies, 3 runs (56 atoms, 24 k-points): from 18 s (bands at 53 k-points) to 35 s (bands at 54 k-points) on 16 vCPUs (Intel Xeon), summing to 79 s.", "Together these used 2.4 vCPU-hours."]}}